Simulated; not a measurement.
{"material": "amorphous Ba₀.₅Zr₀.₅O₁.₂₉N₀.₁₄ on 4H-SiC", "family": "amorphous insulators on GaN and silicon carbide", "design": {"channel": "4H-SiC", "host": "Zr", "guest": "Ba", "share": 0.5, "nitrogen": 0.1}, "what": "one periodic stack of amorphous Ba₀.₅Zr₀.₅O₁.₂₉N₀.₁₄ and 4H-SiC(0001), with two interfaces", "formula": "Ba18Zr18C120H24N6O57Si120", "method": "Quenched from the melt with the learned potential PET-MAD, and partly relaxed in r²SCAN with the channel's inner planes held. The barriers use this stack's line-up, HSE06 edges for the channel, and dielectric-dependent PBE0 edges for the vibrating glass. The channel is two mirrored halves, whose backs are capped with hydrogen and face each other across a gap.", "check_against_measurements": {"summary": "Barriers for holes were compared with 18 photoemission values from three groups, mostly of simple oxides on GaN. A change of insulator within one group's values was 0.63 eV off, against 1.03 eV for predicting no change, but among the metal oxides alone it was hardly better than predicting no change. Barriers for electrons failed the same check (1.6 eV off, no better than no change), and oxynitrides, the interface's own dipole and the other properties are unchecked.", "properties": {"barrier for holes": {"bar": "missed, with an error in a change of 0.63 eV, where 0.5 was allowed and predicting no change gives 1.03", "least_change_taken_as_resolved": "0.65 eV"}}, "failed": {"barrier for electrons": "an error in a change of 1.63 eV, against a bar of 0.50 and 1.60 for predicting no change"}}, "known_limit": "Against 12 measured cases on GaN and SiC, ten of this method's conduction edges were within about 0.8 eV, as often high as low. MgO's was about 3 eV too low, and that of an oxide of Al and Ti 1.5 eV too high. So a change in the barrier for electrons between insulators was no better than predicting none.", "caveats": ["By our own rule, a cell is partly crystallised if its cations' strongest Bragg peak is over half a perfect crystal's. Glassy ones have 0.15 to 0.4 of it, and some lie between.", "The hybrid's gaps of these glasses can miss those of real films by about 2 eV either way. Silica's is 9.9 eV against a measured 8.9 (Afanas'ev and Stesmans, 2000), and MgO's barriers on GaN are 2.3 eV for holes and 0.1 for electrons, against a measured 1.2 and 2.8 (Supardan and colleagues, 2019)."], "quench_ps": 13.8, "partly_crystallised": false, "strongest_bragg_peak_of_the_cations": 0.201, "barriers_ev": {"electrons": -0.573, "holes": 1.911}, "r2scan_gap_at_one_k_point_ev": 1.5, "largest_force_left_ev_angstrom": 0.263, "structure_from_learned_potential": {"lattice_angstrom": [[9.228, 5.328, 0.0], [-9.228, 5.328, 0.0], [0.0, 0.0, 48.375]], "sites_fractional": [["Si", 0.0039, 0.503, 0.5693], ["Si", 0.1722, 0.84, 0.5674], ["Si", 0.0016, 0.0002, 0.5583], ["Si", 0.1638, 0.3296, 0.5648], ["Si", 0.3329, 0.6688, 0.5676], ["Si", 0.3371, 0.1686, 0.5666], ["Si", 0.4919, 0.498, 0.5675], ["Si", 0.6609, 0.8323, 0.5681], ["Si", 0.4988, 0.0038, 0.5668], ["Si", 0.6707, 0.3361, 0.5684], ["Si", 0.8311, 0.6697, 0.5694], ["Si", 0.8324, 0.1696, 0.5656], ["C", 0.1671, 0.6701, 0.5545], ["C", 0.3343, 0.0026, 0.5527], ["C", 0.169, 0.1667, 0.5522], ["C", 0.3287, 0.5001, 0.553], ["C", 0.499, 0.8355, 0.554], ["C", 0.5026, 0.3358, 0.5543], ["C", 0.6641, 0.6672, 0.5549], ["C", 0.8323, 0.9997, 0.5538], ["C", 0.6664, 0.1684, 0.5533], ["C", 0.8366, 0.5049, 0.5553], ["C", 0.0001, 0.8319, 0.5538], ["C", 0.9992, 0.3348, 0.5532], ["Si", 0.1667, 0.667, 0.5153], ["Si", 0.334, 0.0003, 0.5144], ["Si", 0.1681, 0.1674, 0.5132], ["Si", 0.3327, 0.5007, 0.5145], ["Si", 0.4993, 0.8331, 0.5149], ["Si", 0.5013, 0.334, 0.5151], ["Si", 0.6657, 0.6661, 0.5154], ["Si", 0.832, 0.9996, 0.5138], ["Si", 0.6663, 0.1675, 0.5146], ["Si", 0.8337, 0.5009, 0.5157], ["Si", 0.9999, 0.8316, 0.514], ["Si", 0.9997, 0.3348, 0.5145], ["C", 0.1667, 0.5, 0.5015], ["C", 0.3333, 0.8333, 0.5015], ["C", 0.1667, 1.0, 0.5015], ["C", 0.3333, 0.3333, 0.5015], ["C", 0.5, 0.6667, 0.5015], ["C", 0.5, 0.1667, 0.5015], ["C", 0.6667, 0.5, 0.5015], ["C", 0.8333, 0.8333, 0.5015], ["C", 0.6667, 1.0, 0.5015], ["C", 0.8333, 0.3333, 0.5015], ["C", 0.0, 0.6667, 0.5015], ["C", 0.0, 0.1667, 0.5015], ["Si", 0.1667, 0.5, 0.4624], ["Si", 0.3333, 0.8333, 0.4624], ["Si", 0.1667, 1.0, 0.4624], ["Si", 0.3333, 0.3333, 0.4624], ["Si", 0.5, 0.6667, 0.4624], ["Si", 0.5, 0.1667, 0.4624], ["Si", 0.6667, 0.5, 0.4624], ["Si", 0.8333, 0.8333, 0.4624], ["Si", 0.6667, 1.0, 0.4624], ["Si", 0.8333, 0.3333, 0.4624], ["Si", 0.0, 0.6667, 0.4624], ["Si", 0.0, 0.1667, 0.4624], ["C", 0.1667, 0.6667, 0.4494], ["C", 0.3333, 0.0, 0.4494], ["C", 0.1667, 0.1667, 0.4494], ["C", 0.3333, 0.5, 0.4494], ["C", 0.5, 0.8333, 0.4494], ["C", 0.5, 0.3333, 0.4494], ["C", 0.6667, 0.6667, 0.4494], ["C", 0.8333, 0.0, 0.4494], ["C", 0.6667, 0.1667, 0.4494], ["C", 0.8333, 0.5, 0.4494], ["C", 0.0, 0.8333, 0.4494], ["C", 0.0, 0.3333, 0.4494], ["Si", 0.1667, 0.6667, 0.4103], ["Si", 0.3333, 0.0, 0.4103], ["Si", 0.1667, 0.1667, 0.4103], ["Si", 0.3333, 0.5, 0.4103], ["Si", 0.5, 0.8333, 0.4103], ["Si", 0.5, 0.3333, 0.4103], ["Si", 0.6667, 0.6667, 0.4103], ["Si", 0.8333, 0.0, 0.4103], ["Si", 0.6667, 0.1667, 0.4103], ["Si", 0.8333, 0.5, 0.4103], ["Si", 0.0, 0.8333, 0.4103], ["Si", 0.0, 0.3333, 0.4103], ["C", 1.0, 0.5, 0.3974], ["C", 0.1667, 0.8333, 0.3974], ["C", 0.0, 0.0, 0.3974], ["C", 0.1667, 0.3333, 0.3974], ["C", 0.3333, 0.6667, 0.3974], ["C", 0.3333, 0.1667, 0.3974], ["C", 0.5, 0.5, 0.3974], ["C", 0.6667, 0.8333, 0.3974], ["C", 0.5, 1.0, 0.3974], ["C", 0.6667, 0.3333, 0.3974], ["C", 0.8333, 0.6667, 0.3974], ["C", 0.8333, 0.1667, 0.3974], ["Si", 1.0, 0.5, 0.3583], ["Si", 0.1667, 0.8333, 0.3583], ["Si", 0.0, 0.0, 0.3583], ["Si", 0.1667, 0.3333, 0.3583], ["Si", 0.3333, 0.6667, 0.3583], ["Si", 0.3333, 0.1667, 0.3583], ["Si", 0.5, 0.5, 0.3583], ["Si", 0.6667, 0.8333, 0.3583], ["Si", 0.5, 1.0, 0.3583], ["Si", 0.6667, 0.3333, 0.3583], ["Si", 0.8333, 0.6667, 0.3583], ["Si", 0.8333, 0.1667, 0.3583], ["C", 0.1667, 0.6667, 0.3453], ["C", 0.3333, 0.0, 0.3453], ["C", 0.1667, 0.1667, 0.3453], ["C", 0.3333, 0.5, 0.3453], ["C", 0.5, 0.8333, 0.3453], ["C", 0.5, 0.3333, 0.3453], ["C", 0.6667, 0.6667, 0.3453], ["C", 0.8333, 0.0, 0.3453], ["C", 0.6667, 0.1667, 0.3453], ["C", 0.8333, 0.5, 0.3453], ["C", 0.0, 0.8333, 0.3453], ["C", 0.0, 0.3333, 0.3453], ["H", 0.1667, 0.6667, 0.3231], ["H", 0.3333, 0.0, 0.3231], ["H", 0.1667, 0.1667, 0.3231], ["H", 0.3333, 0.5, 0.3231], ["H", 0.5, 0.8333, 0.3231], ["H", 0.5, 0.3333, 0.3231], ["H", 0.6667, 0.6667, 0.3231], ["H", 0.8333, 0.0, 0.3231], ["H", 0.6667, 0.1667, 0.3231], ["H", 0.8333, 0.5, 0.3231], ["H", 0.0, 0.8333, 0.3231], ["H", 0.0, 0.3333, 0.3231], ["Si", 0.0087, 0.5115, 0.9989], ["Si", 0.1696, 0.8377, 0.0005], ["Si", 0.0064, 0.0052, 0.9977], ["Si", 0.1653, 0.3381, 0.9979], ["Si", 0.3358, 0.667, 0.0009], ["Si", 0.3388, 0.1692, 0.9982], ["Si", 0.5, 0.5023, 0.9961], ["Si", 0.6612, 0.8257, 0.0045], ["Si", 0.5041, 0.9981, 0.0019], ["Si", 0.6653, 0.3322, 0.9991], ["Si", 0.8375, 0.6735, 0.9982], ["Si", 0.8347, 0.1773, 0.0018], ["C", 0.1718, 0.6723, 0.0136], ["C", 0.3377, 0.0036, 0.0128], ["C", 0.1707, 0.171, 0.0111], ["C", 0.3343, 0.5, 0.0121], ["C", 0.4987, 0.832, 0.0151], ["C", 0.5011, 0.3367, 0.0116], ["C", 0.6673, 0.6626, 0.0133], ["C", 0.8335, 0.0027, 0.0117], ["C", 0.6663, 0.1688, 0.0141], ["C", 0.8352, 0.5026, 0.0111], ["C", 0.0027, 0.8384, 0.0125], ["C", 0.0026, 0.3404, 0.0129], ["Si", 0.1672, 0.6672, 0.0522], ["Si", 0.3339, 0.001, 0.052], ["Si", 0.1679, 0.1675, 0.051], ["Si", 0.3336, 0.4993, 0.0513], ["Si", 0.4989, 0.8327, 0.0533], ["Si", 0.4999, 0.3344, 0.0511], ["Si", 0.6664, 0.6644, 0.052], ["Si", 0.8342, 0.0008, 0.0518], ["Si", 0.6665, 0.1675, 0.0526], ["Si", 0.8336, 0.5005, 0.051], ["Si", 0.0003, 0.8343, 0.0516], ["Si", 0.0009, 0.3352, 0.0519], ["C", 0.1667, 0.5, 0.0649], ["C", 0.3333, 0.8333, 0.0649], ["C", 0.1667, 1.0, 0.0649], ["C", 0.3333, 0.3333, 0.0649], ["C", 0.5, 0.6667, 0.0649], ["C", 0.5, 0.1667, 0.0649], ["C", 0.6667, 0.5, 0.0649], ["C", 0.8333, 0.8333, 0.0649], ["C", 0.6667, 1.0, 0.0649], ["C", 0.8333, 0.3333, 0.0649], ["C", 0.0, 0.6667, 0.0649], ["C", 0.0, 0.1667, 0.0649], ["Si", 0.1667, 0.5, 0.1041], ["Si", 0.3333, 0.8333, 0.1041], ["Si", 0.1667, 1.0, 0.1041], ["Si", 0.3333, 0.3333, 0.1041], ["Si", 0.5, 0.6667, 0.1041], ["Si", 0.5, 0.1667, 0.1041], ["Si", 0.6667, 0.5, 0.1041], ["Si", 0.8333, 0.8333, 0.1041], ["Si", 0.6667, 1.0, 0.1041], ["Si", 0.8333, 0.3333, 0.1041], ["Si", 0.0, 0.6667, 0.1041], ["Si", 0.0, 0.1667, 0.1041], ["C", 0.1667, 0.6667, 0.1171], ["C", 0.3333, 0.0, 0.1171], ["C", 0.1667, 0.1667, 0.1171], ["C", 0.3333, 0.5, 0.1171], ["C", 0.5, 0.8333, 0.1171], ["C", 0.5, 0.3333, 0.1171], ["C", 0.6667, 0.6667, 0.1171], ["C", 0.8333, 0.0, 0.1171], ["C", 0.6667, 0.1667, 0.1171], ["C", 0.8333, 0.5, 0.1171], ["C", 0.0, 0.8333, 0.1171], ["C", 0.0, 0.3333, 0.1171], ["Si", 0.1667, 0.6667, 0.1562], ["Si", 0.3333, 0.0, 0.1562], ["Si", 0.1667, 0.1667, 0.1562], ["Si", 0.3333, 0.5, 0.1562], ["Si", 0.5, 0.8333, 0.1562], ["Si", 0.5, 0.3333, 0.1562], ["Si", 0.6667, 0.6667, 0.1562], ["Si", 0.8333, 0.0, 0.1562], ["Si", 0.6667, 0.1667, 0.1562], ["Si", 0.8333, 0.5, 0.1562], ["Si", 0.0, 0.8333, 0.1562], ["Si", 0.0, 0.3333, 0.1562], ["C", 1.0, 0.5, 0.169], ["C", 0.1667, 0.8333, 0.169], ["C", 0.0, 0.0, 0.169], ["C", 0.1667, 0.3333, 0.169], ["C", 0.3333, 0.6667, 0.169], ["C", 0.3333, 0.1667, 0.169], ["C", 0.5, 0.5, 0.169], ["C", 0.6667, 0.8333, 0.169], ["C", 0.5, 1.0, 0.169], ["C", 0.6667, 0.3333, 0.169], ["C", 0.8333, 0.6667, 0.169], ["C", 0.8333, 0.1667, 0.169], ["Si", 1.0, 0.5, 0.2082], ["Si", 0.1667, 0.8333, 0.2082], ["Si", 0.0, 0.0, 0.2082], ["Si", 0.1667, 0.3333, 0.2082], ["Si", 0.3333, 0.6667, 0.2082], ["Si", 0.3333, 0.1667, 0.2082], ["Si", 0.5, 0.5, 0.2082], ["Si", 0.6667, 0.8333, 0.2082], ["Si", 0.5, 1.0, 0.2082], ["Si", 0.6667, 0.3333, 0.2082], ["Si", 0.8333, 0.6667, 0.2082], ["Si", 0.8333, 0.1667, 0.2082], ["C", 0.1667, 0.6667, 0.2212], ["C", 0.3333, 0.0, 0.2212], ["C", 0.1667, 0.1667, 0.2212], ["C", 0.3333, 0.5, 0.2212], ["C", 0.5, 0.8333, 0.2212], ["C", 0.5, 0.3333, 0.2212], ["C", 0.6667, 0.6667, 0.2212], ["C", 0.8333, 0.0, 0.2212], ["C", 0.6667, 0.1667, 0.2212], ["C", 0.8333, 0.5, 0.2212], ["C", 0.0, 0.8333, 0.2212], ["C", 0.0, 0.3333, 0.2212], ["H", 0.1667, 0.6667, 0.2433], ["H", 0.3333, 0.0, 0.2433], ["H", 0.1667, 0.1667, 0.2433], ["H", 0.3333, 0.5, 0.2433], ["H", 0.5, 0.8333, 0.2433], ["H", 0.5, 0.3333, 0.2433], ["H", 0.6667, 0.6667, 0.2433], ["H", 0.8333, 0.0, 0.2433], ["H", 0.6667, 0.1667, 0.2433], ["H", 0.8333, 0.5, 0.2433], ["H", 0.0, 0.8333, 0.2433], ["H", 0.0, 0.3333, 0.2433], ["Ba", 0.3957, 0.2773, 0.7406], ["O", 0.4887, 0.0072, 0.6003], ["Zr", 0.4876, 0.1087, 0.9411], ["O", 0.151, 0.3436, 0.9647], ["O", 0.5199, 0.8587, 0.7736], ["Ba", 0.9483, 0.3621, 0.9286], ["O", 0.7777, 0.4147, 0.6589], ["O", 0.3531, 0.1636, 0.9637], ["O", 0.8715, 0.0882, 0.7698], ["Zr", 0.2045, 0.4697, 0.6227], ["O", 0.6915, 0.3353, 0.6016], ["O", 0.7117, 0.8866, 0.9202], ["O", 0.0253, 0.3701, 0.7849], ["O", 0.4349, 0.2157, 0.6589], ["O", 0.9279, 0.3306, 0.7249], ["O", 0.1754, 0.8412, 0.9668], ["Zr", 0.565, 0.6015, 0.8614], ["Zr", 0.3171, 0.0293, 0.6309], ["Ba", 0.0281, 0.9355, 0.761], ["O", 0.6366, 0.2024, 0.9109], ["O", 0.1773, 0.8593, 0.6006], ["O", 0.7587, 0.7349, 0.7722], ["O", 0.6838, 0.1207, 0.6505], ["Ba", 0.3371, 0.548, 0.7923], ["Zr", 0.9499, 0.1803, 0.8112], ["O", 0.7351, 0.0425, 0.8203], ["O", 0.1293, 0.993, 0.6475], ["O", 0.1085, 0.344, 0.8917], ["Zr", 0.9878, 0.5283, 0.8083], ["O", 0.7948, 0.4545, 0.783], ["O", 0.1111, 0.1482, 0.7274], ["Ba", 0.2699, 0.8245, 0.87], ["Ba", 0.3122, 0.1476, 0.8237], ["O", 0.8303, 0.163, 0.5991], ["Ba", 0.9139, 0.0099, 0.6256], ["O", 0.8397, 0.6924, 0.6028], ["Ba", 0.68, 0.2915, 0.8589], ["O", 0.1221, 0.6837, 0.7811], ["O", 0.9322, 0.3386, 0.8371], ["Ba", 0.386, 0.7091, 0.6918], ["O", 0.8275, 0.1802, 0.9675], ["Ba", 0.2788, 0.3065, 0.9292], ["N", 0.362, 0.8805, 0.652], ["Ba", 0.7129, 0.5044, 0.9317], ["Zr", 0.5438, 0.9105, 0.6334], ["N", 0.9614, 0.9867, 0.8125], ["O", 0.5173, 0.9888, 0.9678], ["O", 0.1568, 0.3035, 0.5981], ["Ba", 0.6456, 0.9654, 0.8751], ["O", 0.3203, 0.9449, 0.9205], ["Zr", 0.0527, 0.2832, 0.7455], ["Zr", 0.1524, 0.4304, 0.8555], ["O", 0.0201, 0.312, 0.6454], ["O", 0.3723, 0.5752, 0.8534], ["Ba", 0.6041, 0.5664, 0.6395], ["Zr", 0.3161, 0.8509, 0.7651], ["O", 0.8433, 0.688, 0.9648], ["O", 0.3772, 0.7179, 0.9137], ["O", 0.3492, 0.6764, 0.9668], ["O", 0.2539, 0.445, 0.743], ["O", 0.6228, 0.708, 0.8184], ["O", 0.5988, 0.2478, 0.7146], ["Zr", 0.614, 0.2329, 0.6745], ["N", 0.328, 0.0375, 0.7709], ["Zr", 0.5174, 0.6867, 0.937], ["O", 0.4703, 0.0655, 0.8503], ["N", 0.4993, 0.515, 0.9605], ["O", 0.5901, 0.4554, 0.8408], ["N", 0.9957, 0.0112, 0.9622], ["O", 0.0648, 0.6464, 0.9126], ["O", 0.8911, 0.6469, 0.8239], ["Zr", 0.6846, 0.5579, 0.7982], ["O", 0.6429, 0.8122, 0.9707], ["Zr", 0.9258, 0.8385, 0.8417], ["O", 0.6515, 0.3068, 0.9654], ["Ba", 0.6817, 0.1873, 0.76], ["O", 0.3305, 0.1629, 0.5996], ["Zr", 0.706, 0.8828, 0.7923], ["O", 0.1005, 0.9246, 0.8632], ["O", 0.6617, 0.849, 0.6014], ["O", 0.2374, 0.7798, 0.7282], ["Ba", 0.0273, 0.8709, 0.9229], ["Ba", 0.9723, 0.5719, 0.7347], ["O", 0.0369, 0.5404, 0.9657], ["Zr", 0.8063, 0.992, 0.9549], ["O", 0.3199, 0.4928, 0.6568], ["Ba", 0.1912, 0.2293, 0.675], ["O", 0.1633, 0.2971, 0.8279], ["O", 0.5372, 0.5624, 0.9026], ["O", 0.3322, 0.6655, 0.6015], ["N", 0.016, 0.4917, 0.6048], ["O", 0.4908, 0.422, 0.7846], ["Ba", 0.0229, 0.7008, 0.6382], ["O", 0.6049, 0.803, 0.6587], ["Zr", 0.8462, 0.3186, 0.6267], ["Zr", 0.2246, 0.7257, 0.94], ["O", 0.4641, 0.4912, 0.6], ["O", 0.1499, 0.6046, 0.8359], ["O", 0.7575, 0.7915, 0.8673]]}, "structure_after_r2scan": {"lattice_angstrom": [[9.228, 5.328, 0.0], [-9.228, 5.328, 0.0], [0.0, 0.0, 48.375]], "sites_fractional": [["Si", 0.0012, 0.5003, 0.5697], ["Si", 0.1696, 0.8373, 0.5673], ["Si", 0.0007, 0.0001, 0.5582], ["Si", 0.1644, 0.3306, 0.565], ["Si", 0.3332, 0.6689, 0.5677], ["Si", 0.3364, 0.1682, 0.5667], ["Si", 0.4939, 0.4995, 0.5669], ["Si", 0.6612, 0.8318, 0.5666], ["Si", 0.4971, 0.0023, 0.5665], ["Si", 0.6692, 0.3348, 0.5683], ["Si", 0.8284, 0.6673, 0.5692], ["Si", 0.8332, 0.1674, 0.5656], ["C", 0.1659, 0.6681, 0.555], ["C", 0.3322, 0.0015, 0.5529], ["C", 0.1684, 0.1667, 0.5526], ["C", 0.3292, 0.5007, 0.5532], ["C", 0.4974, 0.8345, 0.5536], ["C", 0.5019, 0.3351, 0.5543], ["C", 0.6643, 0.6668, 0.5542], ["C", 0.832, 0.999, 0.5533], ["C", 0.6661, 0.1672, 0.5538], ["C", 0.835, 0.5031, 0.5555], ["C", 0.9986, 0.8314, 0.5542], ["C", 0.9991, 0.3341, 0.5534], ["Si", 0.1667, 0.6665, 0.5154], ["Si", 0.3337, 0.0001, 0.5145], ["Si", 0.1678, 0.1672, 0.5133], ["Si", 0.3325, 0.501, 0.5146], ["Si", 0.4986, 0.8326, 0.5147], ["Si", 0.5013, 0.3336, 0.5151], ["Si", 0.6658, 0.6658, 0.5151], ["Si", 0.8324, 0.9996, 0.5135], ["Si", 0.6663, 0.1674, 0.5148], ["Si", 0.8335, 0.5004, 0.5157], ["Si", 0.9995, 0.8318, 0.514], ["Si", 0.9997, 0.3348, 0.5146], ["C", 0.1667, 0.5, 0.5015], ["C", 0.3333, 0.8333, 0.5015], ["C", 0.1667, 1.0, 0.5015], ["C", 0.3333, 0.3333, 0.5015], ["C", 0.5, 0.6667, 0.5015], ["C", 0.5, 0.1667, 0.5015], ["C", 0.6667, 0.5, 0.5015], ["C", 0.8333, 0.8333, 0.5015], ["C", 0.6667, 1.0, 0.5015], ["C", 0.8333, 0.3333, 0.5015], ["C", 0.0, 0.6667, 0.5015], ["C", 0.0, 0.1667, 0.5015], ["Si", 0.1667, 0.5, 0.4624], ["Si", 0.3333, 0.8333, 0.4624], ["Si", 0.1667, 1.0, 0.4624], ["Si", 0.3333, 0.3333, 0.4624], ["Si", 0.5, 0.6667, 0.4624], ["Si", 0.5, 0.1667, 0.4624], ["Si", 0.6667, 0.5, 0.4624], ["Si", 0.8333, 0.8333, 0.4624], ["Si", 0.6667, 1.0, 0.4624], ["Si", 0.8333, 0.3333, 0.4624], ["Si", 0.0, 0.6667, 0.4624], ["Si", 0.0, 0.1667, 0.4624], ["C", 0.1667, 0.6667, 0.4494], ["C", 0.3333, 0.0, 0.4494], ["C", 0.1667, 0.1667, 0.4494], ["C", 0.3333, 0.5, 0.4494], ["C", 0.5, 0.8333, 0.4494], ["C", 0.5, 0.3333, 0.4494], ["C", 0.6667, 0.6667, 0.4494], ["C", 0.8333, 0.0, 0.4494], ["C", 0.6667, 0.1667, 0.4494], ["C", 0.8333, 0.5, 0.4494], ["C", 0.0, 0.8333, 0.4494], ["C", 0.0, 0.3333, 0.4494], ["Si", 0.1667, 0.6667, 0.4103], ["Si", 0.3333, 0.0, 0.4103], ["Si", 0.1667, 0.1667, 0.4103], ["Si", 0.3333, 0.5, 0.4103], ["Si", 0.5, 0.8333, 0.4103], ["Si", 0.5, 0.3333, 0.4103], ["Si", 0.6667, 0.6667, 0.4103], ["Si", 0.8333, 0.0, 0.4103], ["Si", 0.6667, 0.1667, 0.4103], ["Si", 0.8333, 0.5, 0.4103], ["Si", 0.0, 0.8333, 0.4103], ["Si", 0.0, 0.3333, 0.4103], ["C", 1.0, 0.5, 0.3974], ["C", 0.1667, 0.8333, 0.3974], ["C", 0.0, 0.0, 0.3974], ["C", 0.1667, 0.3333, 0.3974], ["C", 0.3333, 0.6667, 0.3974], ["C", 0.3333, 0.1667, 0.3974], ["C", 0.5, 0.5, 0.3974], ["C", 0.6667, 0.8333, 0.3974], ["C", 0.5, 1.0, 0.3974], ["C", 0.6667, 0.3333, 0.3974], ["C", 0.8333, 0.6667, 0.3974], ["C", 0.8333, 0.1667, 0.3974], ["Si", 1.0, 0.5, 0.3583], ["Si", 0.1667, 0.8333, 0.3583], ["Si", 0.0, 0.0, 0.3583], ["Si", 0.1667, 0.3333, 0.3583], ["Si", 0.3333, 0.6667, 0.3583], ["Si", 0.3333, 0.1667, 0.3583], ["Si", 0.5, 0.5, 0.3583], ["Si", 0.6667, 0.8333, 0.3583], ["Si", 0.5, 1.0, 0.3583], ["Si", 0.6667, 0.3333, 0.3583], ["Si", 0.8333, 0.6667, 0.3583], ["Si", 0.8333, 0.1667, 0.3583], ["C", 0.1667, 0.6667, 0.3453], ["C", 0.3333, 0.0, 0.3453], ["C", 0.1667, 0.1667, 0.3453], ["C", 0.3333, 0.5, 0.3453], ["C", 0.5, 0.8333, 0.3453], ["C", 0.5, 0.3333, 0.3453], ["C", 0.6667, 0.6667, 0.3453], ["C", 0.8333, 0.0, 0.3453], ["C", 0.6667, 0.1667, 0.3453], ["C", 0.8333, 0.5, 0.3453], ["C", 0.0, 0.8333, 0.3453], ["C", 0.0, 0.3333, 0.3453], ["H", 0.1667, 0.6667, 0.3231], ["H", 0.3333, 0.0, 0.3231], ["H", 0.1667, 0.1667, 0.3231], ["H", 0.3333, 0.5, 0.3231], ["H", 0.5, 0.8333, 0.3231], ["H", 0.5, 0.3333, 0.3231], ["H", 0.6667, 0.6667, 0.3231], ["H", 0.8333, 0.0, 0.3231], ["H", 0.6667, 0.1667, 0.3231], ["H", 0.8333, 0.5, 0.3231], ["H", 0.0, 0.8333, 0.3231], ["H", 0.0, 0.3333, 0.3231], ["Si", 0.0074, 0.5082, 0.9992], ["Si", 0.1682, 0.8351, 0.0007], ["Si", 0.0057, 0.0025, 0.9977], ["Si", 0.1644, 0.336, 0.9981], ["Si", 0.3355, 0.6656, 0.0015], ["Si", 0.3372, 0.1669, 0.9987], ["Si", 0.4989, 0.4997, 0.9971], ["Si", 0.6604, 0.8246, 0.0043], ["Si", 0.5033, 0.9967, 0.002], ["Si", 0.6644, 0.3297, 0.9993], ["Si", 0.8362, 0.6707, 0.9982], ["Si", 0.8331, 0.1733, 0.0015], ["C", 0.1709, 0.6702, 0.0137], ["C", 0.3364, 0.0014, 0.0129], ["C", 0.1698, 0.1693, 0.0112], ["C", 0.3331, 0.4982, 0.0125], ["C", 0.4987, 0.831, 0.0151], ["C", 0.5004, 0.3344, 0.0118], ["C", 0.6669, 0.6619, 0.0133], ["C", 0.8329, 0.0002, 0.0117], ["C", 0.6662, 0.1667, 0.014], ["C", 0.8344, 0.5006, 0.0111], ["C", 0.0017, 0.8358, 0.0125], ["C", 0.0009, 0.3372, 0.0128], ["Si", 0.1672, 0.667, 0.0523], ["Si", 0.3338, 0.0006, 0.052], ["Si", 0.1676, 0.1671, 0.0511], ["Si", 0.3333, 0.499, 0.0515], ["Si", 0.4989, 0.8326, 0.0533], ["Si", 0.4998, 0.334, 0.0513], ["Si", 0.6663, 0.6643, 0.052], ["Si", 0.834, 0.0002, 0.0518], ["Si", 0.6665, 0.1672, 0.0525], ["Si", 0.8333, 0.5, 0.051], ["Si", 0.0001, 0.8339, 0.0516], ["Si", 0.0004, 0.3346, 0.0518], ["C", 0.1667, 0.5, 0.0649], ["C", 0.3333, 0.8333, 0.0649], ["C", 0.1667, 1.0, 0.0649], ["C", 0.3333, 0.3333, 0.0649], ["C", 0.5, 0.6667, 0.0649], ["C", 0.5, 0.1667, 0.0649], ["C", 0.6667, 0.5, 0.0649], ["C", 0.8333, 0.8333, 0.0649], ["C", 0.6667, 1.0, 0.0649], ["C", 0.8333, 0.3333, 0.0649], ["C", 0.0, 0.6667, 0.0649], ["C", 0.0, 0.1667, 0.0649], ["Si", 0.1667, 0.5, 0.1041], ["Si", 0.3333, 0.8333, 0.1041], ["Si", 0.1667, 1.0, 0.1041], ["Si", 0.3333, 0.3333, 0.1041], ["Si", 0.5, 0.6667, 0.1041], ["Si", 0.5, 0.1667, 0.1041], ["Si", 0.6667, 0.5, 0.1041], ["Si", 0.8333, 0.8333, 0.1041], ["Si", 0.6667, 1.0, 0.1041], ["Si", 0.8333, 0.3333, 0.1041], ["Si", 0.0, 0.6667, 0.1041], ["Si", 0.0, 0.1667, 0.1041], ["C", 0.1667, 0.6667, 0.1171], ["C", 0.3333, 0.0, 0.1171], ["C", 0.1667, 0.1667, 0.1171], ["C", 0.3333, 0.5, 0.1171], ["C", 0.5, 0.8333, 0.1171], ["C", 0.5, 0.3333, 0.1171], ["C", 0.6667, 0.6667, 0.1171], ["C", 0.8333, 0.0, 0.1171], ["C", 0.6667, 0.1667, 0.1171], ["C", 0.8333, 0.5, 0.1171], ["C", 0.0, 0.8333, 0.1171], ["C", 0.0, 0.3333, 0.1171], ["Si", 0.1667, 0.6667, 0.1562], ["Si", 0.3333, 0.0, 0.1562], ["Si", 0.1667, 0.1667, 0.1562], ["Si", 0.3333, 0.5, 0.1562], ["Si", 0.5, 0.8333, 0.1562], ["Si", 0.5, 0.3333, 0.1562], ["Si", 0.6667, 0.6667, 0.1562], ["Si", 0.8333, 0.0, 0.1562], ["Si", 0.6667, 0.1667, 0.1562], ["Si", 0.8333, 0.5, 0.1562], ["Si", 0.0, 0.8333, 0.1562], ["Si", 0.0, 0.3333, 0.1562], ["C", 1.0, 0.5, 0.169], ["C", 0.1667, 0.8333, 0.169], ["C", 0.0, 0.0, 0.169], ["C", 0.1667, 0.3333, 0.169], ["C", 0.3333, 0.6667, 0.169], ["C", 0.3333, 0.1667, 0.169], ["C", 0.5, 0.5, 0.169], ["C", 0.6667, 0.8333, 0.169], ["C", 0.5, 1.0, 0.169], ["C", 0.6667, 0.3333, 0.169], ["C", 0.8333, 0.6667, 0.169], ["C", 0.8333, 0.1667, 0.169], ["Si", 1.0, 0.5, 0.2082], ["Si", 0.1667, 0.8333, 0.2082], ["Si", 0.0, 0.0, 0.2082], ["Si", 0.1667, 0.3333, 0.2082], ["Si", 0.3333, 0.6667, 0.2082], ["Si", 0.3333, 0.1667, 0.2082], ["Si", 0.5, 0.5, 0.2082], ["Si", 0.6667, 0.8333, 0.2082], ["Si", 0.5, 1.0, 0.2082], ["Si", 0.6667, 0.3333, 0.2082], ["Si", 0.8333, 0.6667, 0.2082], ["Si", 0.8333, 0.1667, 0.2082], ["C", 0.1667, 0.6667, 0.2212], ["C", 0.3333, 0.0, 0.2212], ["C", 0.1667, 0.1667, 0.2212], ["C", 0.3333, 0.5, 0.2212], ["C", 0.5, 0.8333, 0.2212], ["C", 0.5, 0.3333, 0.2212], ["C", 0.6667, 0.6667, 0.2212], ["C", 0.8333, 0.0, 0.2212], ["C", 0.6667, 0.1667, 0.2212], ["C", 0.8333, 0.5, 0.2212], ["C", 0.0, 0.8333, 0.2212], ["C", 0.0, 0.3333, 0.2212], ["H", 0.1667, 0.6667, 0.2433], ["H", 0.3333, 0.0, 0.2433], ["H", 0.1667, 0.1667, 0.2433], ["H", 0.3333, 0.5, 0.2433], ["H", 0.5, 0.8333, 0.2433], ["H", 0.5, 0.3333, 0.2433], ["H", 0.6667, 0.6667, 0.2433], ["H", 0.8333, 0.0, 0.2433], ["H", 0.6667, 0.1667, 0.2433], ["H", 0.8333, 0.5, 0.2433], ["H", 0.0, 0.8333, 0.2433], ["H", 0.0, 0.3333, 0.2433], ["Ba", 0.364, 0.1931, 0.7392], ["O", 0.4809, 0.0006, 0.6001], ["Zr", 0.4796, 0.1034, 0.9417], ["O", 0.1504, 0.3415, 0.9648], ["O", 0.4937, 0.7886, 0.7714], ["Ba", 0.9426, 0.3558, 0.9293], ["O", 0.7461, 0.363, 0.6611], ["O", 0.3484, 0.1591, 0.9641], ["O", 0.8478, 0.0146, 0.7676], ["Zr", 0.189, 0.465, 0.6234], ["O", 0.6852, 0.3334, 0.6021], ["O", 0.7153, 0.8727, 0.919], ["O", 0.9952, 0.2944, 0.7833], ["O", 0.4214, 0.198, 0.659], ["O", 0.9074, 0.2528, 0.7223], ["O", 0.173, 0.8367, 0.967], ["Zr", 0.5386, 0.5394, 0.8605], ["Zr", 0.3006, 0.0196, 0.63], ["Ba", 0.9996, 0.8542, 0.7591], ["O", 0.6249, 0.2122, 0.9119], ["O", 0.1707, 0.8498, 0.6009], ["O", 0.7256, 0.6546, 0.7708], ["O", 0.6775, 0.0872, 0.6465], ["Ba", 0.3096, 0.47, 0.7915], ["Zr", 0.9208, 0.1056, 0.8092], ["O", 0.706, 0.9696, 0.8173], ["O", 0.1136, 0.9824, 0.6469], ["O", 0.0719, 0.2873, 0.8917], ["Zr", 0.9589, 0.4527, 0.8069], ["O", 0.7648, 0.3784, 0.7824], ["O", 0.0834, 0.0698, 0.7262], ["Ba", 0.2463, 0.7591, 0.8705], ["Ba", 0.2977, 0.0808, 0.8236], ["O", 0.835, 0.1585, 0.5991], ["Ba", 0.8606, 0.9753, 0.6325], ["O", 0.8318, 0.6828, 0.6029], ["Ba", 0.6624, 0.2383, 0.8606], ["O", 0.0969, 0.6061, 0.7799], ["O", 0.9014, 0.2618, 0.8353], ["Ba", 0.3955, 0.7048, 0.6911], ["O", 0.8248, 0.1717, 0.9671], ["Ba", 0.2728, 0.297, 0.9297], ["N", 0.3642, 0.8888, 0.6538], ["Ba", 0.7098, 0.4964, 0.9314], ["Zr", 0.5088, 0.8686, 0.6289], ["N", 0.9198, 0.9033, 0.8098], ["O", 0.5147, 0.9858, 0.9679], ["O", 0.1623, 0.311, 0.5985], ["Ba", 0.6307, 0.9048, 0.8719], ["O", 0.3173, 0.9325, 0.9208], ["Zr", 0.0237, 0.2013, 0.7445], ["Zr", 0.1185, 0.3547, 0.8542], ["O", 0.0107, 0.3098, 0.6465], ["O", 0.3387, 0.495, 0.8525], ["Ba", 0.5822, 0.4909, 0.6387], ["Zr", 0.2887, 0.7775, 0.7646], ["O", 0.8399, 0.6824, 0.9647], ["O", 0.3679, 0.6958, 0.9137], ["O", 0.3506, 0.6744, 0.9672], ["O", 0.2278, 0.3607, 0.7436], ["O", 0.5886, 0.6341, 0.817], ["O", 0.5685, 0.1614, 0.7134], ["Zr", 0.5793, 0.1636, 0.6727], ["N", 0.2931, 0.9596, 0.772], ["Zr", 0.5127, 0.6745, 0.9384], ["O", 0.4589, 0.0018, 0.8517], ["N", 0.4962, 0.5088, 0.9613], ["O", 0.5621, 0.3883, 0.8411], ["N", 0.9955, 0.0073, 0.9621], ["O", 0.0621, 0.6359, 0.9131], ["O", 0.8622, 0.5704, 0.8232], ["Zr", 0.6555, 0.482, 0.7977], ["O", 0.6423, 0.8109, 0.9702], ["Zr", 0.9059, 0.7679, 0.8401], ["O", 0.6489, 0.3028, 0.9657], ["Ba", 0.6573, 0.114, 0.7593], ["O", 0.3303, 0.1639, 0.6], ["Zr", 0.6797, 0.8065, 0.7907], ["O", 0.0878, 0.871, 0.8592], ["O", 0.6579, 0.8479, 0.5997], ["O", 0.2097, 0.7152, 0.7273], ["Ba", 0.0269, 0.8628, 0.9233], ["Ba", 0.9541, 0.494, 0.7308], ["O", 0.0374, 0.5362, 0.9659], ["Zr", 0.8071, 0.9858, 0.9536], ["O", 0.3052, 0.4862, 0.6577], ["Ba", 0.1724, 0.2178, 0.6746], ["O", 0.1288, 0.2146, 0.8272], ["O", 0.5203, 0.5354, 0.9019], ["O", 0.335, 0.6709, 0.6025], ["N", 0.0086, 0.4867, 0.6056], ["O", 0.4629, 0.3406, 0.7846], ["Ba", 0.0062, 0.6934, 0.6379], ["O", 0.598, 0.791, 0.6558], ["Zr", 0.8324, 0.3016, 0.6269], ["Zr", 0.2224, 0.7189, 0.941], ["O", 0.4721, 0.4981, 0.5995], ["O", 0.116, 0.5296, 0.8358], ["O", 0.7401, 0.7271, 0.8652]]}, "definitions": "The barrier for holes is the channel's valence edge less the insulator's, and that for electrons is the insulator's conduction edge less the channel's. By our own rule, the glass's valence edge passes over one filled level for every 20 anions, which in oxides usually puts it 0.2 to 0.7 eV under the highest, and with nitrogen can put it further. Its conduction edge passes over up to as many empty levels that are spread over fewer than ten atoms.", "run_times": ["r²SCAN and HSE06 on the channel's crystal (8 atoms): 8 s on 16 vCPUs (Intel Xeon).", "melt, quench and vibrations of the glass with PET-MAD, 6 runs (97 atoms): 1,529 to 1,583 s each on 4 vCPUs (AMD EPYC).", "r²SCAN relaxation of the glass in the DFT code, 6 runs (97 atoms): 245 to 844 s each on 16 vCPUs (AMD EPYC, Intel Xeon).", "levels of the glass in the DFT code, once with HSE06 and twice with dielectric-dependent PBE0, 6 runs (97 atoms): 289 to 445 s each on 16 vCPUs (AMD EPYC).", "melt and quench of the insulator on the channel with PET-MAD, 10 runs (267 atoms): 1,017 to 1,585 s each on 16 vCPUs (AMD EPYC).", "r²SCAN relaxation of the stack in the DFT code, 10 runs (363 atoms): 269 to 613 s each on 16 vCPUs (AMD EPYC, Intel Xeon)."]}